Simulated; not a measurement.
{"formula": "Zr2Co21B6", "space_group": "Fm-3m", "property": "orbital make-up of the electronic states", "method": {"name": "r²SCAN, with Löwdin's projections of the states", "program": "our DFT code", "known_error": "In our tests on 61 crystals, our DFT code and VASP agreed within 0.05 eV on a centre and 1 point on a share nine times in ten, but another choice of orbitals often changes a share by 10 to 60% of itself, and typically moves a centre by 0.1 eV, or by 0.3 for an early metal's d and 0.7 for a metal's p."}, "notes": ["Our DFT code projects the states on free atoms' orbitals, made orthogonal by Löwdin's method, and our own script averages over energy, so counts and shares are approximate.", "A shell's centre is the mean energy of the middle 80% of its filled states, over all its element's atoms, and its marks are the means around their 10% and 90% points. Its count includes its share of the bonds, so a formally empty shell has one too.", "Energies are from the Fermi level, and states are counted down to −12 eV, or −17 for Zr 4d and B 2p. A shell may have gaps between its marks, so its centre is a mean and needn't be a level. Weight in a distant band can pull a mark far out, and the centre too.", "Densities of states are of both spins, and are converged to about 5%, except beside narrow peaks and in dips. Those at the Fermi level are averaged over about 0.1 eV, so beside a steep edge they take in its tail.", "The rest of the states lies in shells that aren't named, such as most elements' outer s, or in no orbital, as between the atoms. Most metals' empty p shells aren't projected on, so their neighbours' counts and shares take in part of that weight.", "The remaining notes are on the crystal's structure and ground state.", "r²SCAN puts the magnetic metals Cr, Fe and Co too low in energy beside many of their compounds, so one that has been made can seem unstable, most of all where that element is among its competing phases.", "r²SCAN can give a metal moments that are too large, or that the real one lacks, and can choose the wrong order."], "values": {"filled_shells": {"Zr 4d": {"electrons_per_atom": 3.2, "centre_eV": -2.95, "lower_mark_eV": -5.4, "upper_mark_eV": -1.0}, "Co 3d": {"electrons_per_atom": 7.8, "centre_eV": -2.56, "lower_mark_eV": -4.8, "upper_mark_eV": -0.7}, "B 2p": {"electrons_per_atom": 2.9, "centre_eV": -4.6, "lower_mark_eV": -6.6, "upper_mark_eV": -1.7}}, "states_at_the_fermi_level_per_eV_per_atom": 0.97, "mean_states_per_eV_per_atom_in_ranges_from_the_fermi_level": {"−1.5 to 0 eV": 0.99, "−0.3 to 0 eV": 0.8, "0 to 0.3 eV": 0.78, "0 to 1.5 eV": 0.71}, "shares_at_the_fermi_level_percent": {"Co 3d": 87, "B 2p": 4, "Zr 4d": 2, "the rest": 7}, "states_at_the_fermi_level_per_eV_per_atom_of_its_element": {"Zr 4d": 0.31, "Co 3d": 1.16, "B 2p": 0.18}}, "structure": {"cell": {"a": 10.542}, "sites": [["Zr", "8c", 0.25, 0.25, 0.25], ["Co", "4a", 0, 0, 0], ["Co", "32f", 0.3865, 0.3865, 0.3865], ["Co", "48h", 0, 0.1717, 0.1717], ["B", "24e", 0.2704, 0, 0]], "relaxed_in": "r²SCAN", "starting_structure": "a measured one from the Crystallography Open Database"}, "ground_state": {"method": "r²SCAN", "program": "our DFT code", "energy_above_hull_meV_per_atom": 55, "magnetic_order": "ferromagnetic"}, "notes_on_the_results": {"notes": ["Within 1.5 eV of the Fermi level the density of states, per eV and atom and averaged over about 0.1 eV, is highest (1.63) at the lower end of that range. Within 1.5 eV of the Fermi level it is lowest (0.55) at +0.30 eV."]}, "run_times": {"this_property": ["Our DFT code, r²SCAN single point with density of states (29 atoms, 6×6×6 k-mesh, 11×11×11 k-mesh for the density of states, spin-polarised): 5.9 min on 16 vCPUs (AMD EPYC)."]}}